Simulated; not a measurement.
{"formula": "C10H18O5", "space_group": "C2", "property": "relaxed structure and formation energy", "method": {"name": "r²SCAN+rVV10", "program": "dft", "known_error": "On molecular and organic crystals with hydrogen in our tests, none with a Hubbard U, it put 14 formation energies 0.1 eV per atom below their measured enthalpies, and made volumes 5% too small, on average. Its competing phases and elements may have used any of our builds. Put on one zero, their energies agreed within 0.13 meV per atom in nine of ten, but about one magnetic run in fifty ended in another state."}, "notes": ["The hull is built from a list of measured and predicted phases of these elements, in the same method. Most of those were relaxed by a learned potential and then loosely by DFT, which in a few left the potential's cell as it was.", "The formation energy leaves out zero-point energy, which matters with so much hydrogen.", "The cohesive energy is relative to free atoms, and not to free molecules.", "An organic compound can lie far above the hull and still keep, since its bonds change only over high barriers.", "The groups are judged by their atoms' distances, and leave out bonds to metals.", "A label such as C1 counts that element's sites, in the structure's order.", "The formation energy is relative to graphite, H₂ molecules and O₂ molecules.", "Our list of phases has no other structure of this formula, so none was compared.", "In a crystal of molecules, the gap in r²SCAN+rVV10 was typically 35 to 45% narrower than by G₀W₀ in our tests."], "structure": {"cell": {"a": 8.691, "b": 6.716, "c": 17.679, "beta": 90.71}, "sites": [["C", "4c", 0.05, 0, 0.1639], ["C", "4c", 0.1164, 0.502, 0.6842], ["C", "4c", 0.1425, 0.5074, 0.1271], ["C", "4c", 0.1456, 0.4162, 0.6061], ["C", "4c", 0.159, 0.2848, 0.1204], ["C", "4c", 0.2138, 0.0162, 0.1973], ["C", "4c", 0.2133, 0.2172, 0.0429], ["C", "4c", 0.2219, 0.0048, 0.2826], ["C", "4c", 0.206, 0.0511, 0.6358], ["C", "4c", 0.2301, 0.7592, 0.3765], ["H", "4c", 0.0355, 0.9556, 0.7949], ["H", "4c", 0.0449, 0.8944, 0.1168], ["H", "4c", 0.0458, 0.4003, 0.7176], ["H", "4c", 0.052, 0.5574, 0.0882], ["H", "4c", 0.0439, 0.348, 0.5793], ["H", "4c", 0.0605, 0.6469, 0.6825], ["H", "4c", 0.1108, 0.5479, 0.1846], ["H", "4c", 0.1098, 0.0577, 0.6754], ["H", "4c", 0.1337, 0.2636, -0.0019], ["H", "4c", 0.1437, 0.7562, 0.4214], ["H", "4c", 0.1552, 0.1293, 0.306], ["H", "4c", 0.1621, 0.823, 0.5683], ["H", "4c", 0.1735, 0.7806, 0.9681], ["H", "4c", 0.2037, 0.4594, 0.3381], ["H", "4c", 0.2239, 0.0556, 0.0412], ["H", "4c", 0.2092, 0.4043, 0.8269], ["H", "4c", 0.2498, 0.5816, 0.1128], ["H", "4c", 0.248, 0.0274, 0.4852], ["O", "4c", 0.0152, 0.1965, 0.1385], ["O", "4c", 0.1569, 0.8202, 0.3068], ["O", "4c", 0.1558, 0.9693, 0.5656], ["O", "4c", 0.2023, 0.5757, 0.5613], ["O", "4c", 0.2373, 0.7126, 0.8229]], "relaxed_in": "r²SCAN+rVV10", "before_relaxation": {"source": "a measured one from the Crystallography Open Database", "space_group": "C2", "cell": {"a": 8.897, "b": 6.768, "c": 18.304, "beta": 90.36}, "sites": [["C", "4c", 0.045, 0, 0.1703], ["C", "4c", 0.1268, 0.5143, 0.6846], ["C", "4c", 0.1405, 0.4959, 0.1277], ["C", "4c", 0.155, 0.4314, 0.6083], ["C", "4c", 0.1562, 0.274, 0.1219], ["C", "4c", 0.2052, 0.0155, 0.2014], ["C", "4c", 0.2099, 0.2064, 0.0478], ["C", "4c", 0.214, 0.0162, 0.2841], ["C", "4c", 0.2195, 0.0694, 0.6341], ["C", "4c", 0.2214, 0.7782, 0.3772], ["H", "4c", 0.0288, 0.9592, 0.7957], ["H", "4c", 0.0434, 0.9028, 0.1286], ["H", "4c", 0.062, 0.4252, 0.7109], ["H", "4c", 0.0627, 0.5408, 0.095], ["H", "4c", 0.069, 0.3682, 0.5856], ["H", "4c", 0.0812, 0.6434, 0.6815], ["H", "4c", 0.1127, 0.5323, 0.1769], ["H", "4c", 0.1318, 0.0747, 0.6658], ["H", "4c", 0.1362, 0.245, 0.0136], ["H", "4c", 0.1473, 0.7778, 0.4158], ["H", "4c", 0.1589, 0.1291, 0.3027], ["H", "4c", 0.184, 0.868, 0.5689], ["H", "4c", 0.1995, 0.7693, 0.9609], ["H", "4c", 0.2033, 0.4882, 0.3435], ["H", "4c", 0.2214, 0.0644, 0.0469], ["H", "4c", 0.23, 0.4102, 0.8174], ["H", "4c", 0.2323, 0.5579, 0.1158], ["H", "4c", 0.247, 0.051, 0.4697], ["O", "4c", 0.0146, 0.1894, 0.141], ["O", "4c", 0.1479, 0.8368, 0.31], ["O", "4c", 0.1741, 0.9885, 0.5657], ["O", "4c", 0.2078, 0.5929, 0.5649], ["O", "4c", 0.2432, 0.7053, 0.8227]]}}, "values": {"formation_energy_eV_per_atom": -0.384, "energy_above_hull_meV_per_atom": 179, "cohesive_energy_eV_per_atom": 4.43, "band_gap_eV": 5.49, "gap_is_direct": true, "least_direct_gap_eV": 5.49, "density_g_per_cm3": 1.4, "volume_Å3_per_atom": 7.82, "magnetic_order": "none", "covalent_groups_of_non_metals_per_formula_unit": {"C10H18O5": 1}, "dimensions_of_bonding": 0, "is_polar": true, "nearest_neighbours_Å": {"H–O": 0.99, "C–H": 1.09, "C–O": 1.42}, "neighbours": {"C1 and C9": "2 H at 1.09 to 1.10 Å (108° apart), 1 O at 1.42 to 1.43 Å and 1 C at 1.52 to 1.54 Å (O–C–C 104 to 110°)", "C2": "2 H at 1.09 and 1.10 Å (109° apart) and 2 C at 1.52 Å (C–C–C 101°)", "C3 and C7": "3 H at 1.09 Å and 1 C at 1.51 to 1.52 Å", "C4, C6, C8 and C10": "1 H at 1.10 Å, 1 O at 1.42 to 1.44 Å and 2 C at 1.51 to 1.54 Å", "C5": "2 O at 1.42 and 1.43 Å and 2 C at 1.51 and 1.52 Å", "H1, H2, H3, H4, H5, H6, H7, H8, H9, H10, H11, H13, H14, H15, H16 and H17": "1 C at 1.09 to 1.10 Å", "H12 and H18": "1 O at 0.99 Å, facing 1 O at 1.69 to 1.70 Å (O–H···O 169 to 174°)", "O1, O2 and O5": "2 C at 1.42 to 1.44 Å (106 to 109° apart)", "O3 and O4": "1 H at 0.99 Å and 1 C at 1.42 Å"}, "lowest_mixture_of_other_formulas": [{"formula": "H2O", "space_group": "R-3", "share_of_atoms": 0.455, "formation_energy_eV_per_atom": -1.067, "structure_is_from": "the Materials Project"}, {"formula": "CH4", "space_group": "I-43m", "share_of_atoms": 0.303, "formation_energy_eV_per_atom": -0.258, "structure_is_from": "the Materials Project"}, {"formula": "C", "share_of_atoms": 0.242}], "energy_above_that_mixture_meV_per_atom": 179}, "measured": ["Measured at 100 K: a = 8.897 Å, b = 6.768 Å, c = 18.304 Å and β = 90.36° (Cuyamendous et al., Chemical communications (Cambridge, England), 2015; COD 7118057). The relaxed volume is 6.4% smaller. In the measured cell, the relaxed fractional coordinates put every atom but H within 0.19 Å of its measured place, and every H within 0.34 Å. A measured place of H is often rough, above all where it was found with X-rays, which hardly see H and put it too near the atom that it is bonded to."], "notes_on_the_results": {"notes": ["DFT reaches this structure both by itself and after a learned potential has taken the relaxation's first steps. No distortion of lower symmetry was looked for, except any that an order of spins or orbitals brings, so the crystal may be unstable against one.", "Its volume ends 6% smaller than in the measured structure from which it began. The calculation leaves out thermal and zero-point expansion.", "The strongest bonds, judged by their lengths, form separate C₁₀H₁₈O₅ groups, and the shortest contact between those is H–O at 1.69 Å. Between atoms other than H it is O–O at 2.67 Å.", "No moments survive from a start with parallel spins.", "The band gap is direct, at the zone-boundary point k = (0, 0, 0.5). Here k is in the reciprocal axes of the conventional cell."]}, "run_times": {"relaxation_and_ground_state": ["The learned potential PET-MAD, first guess at the structure, which DFT may not use (66 atoms): 40 s on 4 vCPUs (AMD EPYC).", "r²SCAN+rVV10 single point, 2 runs (66 atoms, 16 k-points, spin-polarised): 12 to 28 s each on 16 vCPUs.", "r²SCAN+rVV10 relaxation, 3 runs (66 atoms): from 18 s (15 k-points, 11 steps) to 58 s (16 k-points, 14 steps) on 16 vCPUs, summing to 95 s.", "r²SCAN+rVV10 single point with band energies, 2 runs (66 atoms, 24 k-points): 10 s (bands at 14 k-points) and 15 s (bands at 40 k-points) on 16 vCPUs (AMD EPYC).", "Together these used 45 vCPU-minutes."]}}